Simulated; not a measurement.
{"formula": "Nb3Ni4As4", "space_group": "Pm", "property": "relaxed structure and formation energy", "method": {"name": "r²SCAN", "program": "dft", "known_error": "On compounds other than oxides and halides in our tests, it missed measured formation enthalpies by 0.06 eV per atom and volumes by 1.6% on average. Its competing phases and elements may have used any of our builds. Put on one zero, their energies agreed within 0.13 meV per atom in nine of ten, but about one magnetic run in fifty ended in another state."}, "notes": ["A learned potential took the relaxation's first steps, and DFT finished it. No distortion of lower symmetry was looked for, except any that an order of spins or orbitals brings, so the crystal may be unstable against one.", "The hull is built from a list of measured and predicted phases of these elements, in the same method. Most of those were relaxed by a learned potential and then loosely by DFT, which in a few left the potential's cell as it was.", "In our tests the cohesive energies of 22 transition metals missed by 0.4 eV per atom on average, and a compound carries its elements' errors in proportion.", "The states at the Fermi level are averaged over about 0.1 eV.", "A label such as Nb1 counts that element's sites, in the structure's order.", "The formation energy is relative to bcc Nb, ferromagnetic fcc Ni and black As (not its usual form).", "Our list of phases has no other structure of this formula, so none was compared."], "structure": {"cell": {"a": 6.256, "b": 3.694, "c": 7.106, "beta": 92.2}, "sites": [["Nb", "1a", 0, 0, 0], ["Nb", "1a", 0.4901, 0, 0.139], ["Nb", "1b", 0.5467, 0.5, 0.4814], ["Ni", "1a", 0.4001, 0, 0.7513], ["Ni", "1a", 0.867, 0, 0.383], ["Ni", "1b", 0.1875, 0.5, 0.2466], ["Ni", "1b", 0.6613, 0.5, 0.8721], ["As", "1a", 0.2365, 0, 0.4485], ["As", "1a", 0.7823, 0, 0.693], ["As", "1b", 0.2795, 0.5, 0.9103], ["As", "1b", 0.8007, 0.5, 0.1922]], "relaxed_in": "r²SCAN", "before_relaxation": {"source": "a guess, made by putting other elements into another crystal's structure, and relaxing or resizing it with learned potentials", "space_group": "Pm", "cell": {"a": 6.248, "b": 3.714, "c": 7.128, "beta": 91.82}, "sites": [["Nb", "1a", 0, 0, 0], ["Nb", "1a", 0.4857, 0, 0.1426], ["Nb", "1b", 0.5397, 0.5, 0.4829], ["Ni", "1a", 0.3923, 0, 0.749], ["Ni", "1a", 0.8591, 0, 0.3826], ["Ni", "1b", 0.1825, 0.5, 0.2478], ["Ni", "1b", 0.6577, 0.5, 0.8752], ["As", "1a", 0.2298, 0, 0.4488], ["As", "1a", 0.7742, 0, 0.6947], ["As", "1b", 0.2776, 0.5, 0.911], ["As", "1b", 0.7975, 0.5, 0.1923]]}}, "values": {"formation_energy_eV_per_atom": -0.55, "energy_above_hull_meV_per_atom": 0, "cohesive_energy_eV_per_atom": 5.04, "band_gap_eV": 0.0, "states_at_fermi_level_per_eV_per_atom": 0.57, "unenhanced_sommerfeld_coefficient_mJ_per_K2_per_mol_of_atoms": 1.34, "density_g_per_cm3": 8.23, "volume_Å3_per_atom": 14.92, "magnetic_order": "none", "dimensions_of_bonding": 3, "is_polar": true, "nearest_neighbours_Å": {"Ni–As": 2.29, "Nb–As": 2.53}, "neighbours": {"Nb1": "5 As (1 at 2.53 and 4 at 2.64 Å), 6 Ni at 2.78 to 3.12 Å and 2 Nb at 3.18 and 3.38 Å [1 more As at 3.46 Å]", "Nb2": "5 As (2 at 2.70 and 3 at 2.76 Å), 6 Ni at 2.77 to 2.88 Å and 4 Nb (2 at 3.06, 1 at 3.18 and 1 at 3.38 Å) [1 more As at 3.72 Å]", "Nb3": "5 As (1 at 2.64, 2 at 2.68 and 2 at 2.77 Å), 6 Ni (1 at 2.75, 2 at 2.83 and 3 at 2.84 Å) and 2 Nb at 3.06 Å [1 more As at 3.53 Å]", "Ni1": "4 As (2 at 2.31, 1 at 2.35 and 1 at 2.44 Å), 2 Ni at 2.59 Å and 4 Nb (1 at 2.79, 2 at 2.84 and 1 at 3.12 Å) [NiAs₄ tetrahedron, angles 104 to 115°]", "Ni2": "4 As (1 at 2.29, 2 at 2.32 and 1 at 2.34 Å), 4 Nb (2 at 2.83, 1 at 2.87 and 1 at 2.88 Å) and 2 Ni at 2.92 Å", "Ni3": "4 As (2 at 2.35, 1 at 2.44 and 1 at 2.48 Å), 5 Nb (1 at 2.75, 2 at 2.77 and 2 at 2.78 Å) and 2 Ni at 2.92 Å", "Ni4": "4 As (2 at 2.38 and 2 at 2.41 Å), 2 Ni at 2.59 Å and 5 Nb (1 at 2.84, 2 at 2.88 and 2 at 2.93 Å) [NiAs₄ tetrahedron, angles 102 to 113°]", "As1": "4 Ni (1 at 2.34 and 3 at 2.35 Å) and 3 Nb (2 at 2.68 and 1 at 2.76 Å)", "As2": "4 Ni (1 at 2.29, 2 at 2.38 and 1 at 2.44 Å) and 3 Nb (1 at 2.53 and 2 at 2.77 Å)", "As3": "4 Ni (2 at 2.31, 1 at 2.41 and 1 at 2.48 Å) and 4 Nb (2 at 2.64 and 2 at 2.76 Å)", "As4": "4 Ni (2 at 2.32, 1 at 2.41 and 1 at 2.44 Å) and 5 Nb (3 at 2.64 and 2 at 2.70 Å)"}, "lowest_mixture_of_other_formulas": [{"formula": "NbNiAs", "space_group": "Pnma", "share_of_atoms": 0.716, "formation_energy_eV_per_atom": -0.589, "structure_is_from": "the Materials Project"}, {"formula": "Ni11As8", "space_group": "P4_12_12", "share_of_atoms": 0.216, "formation_energy_eV_per_atom": -0.309, "structure_is_from": "the Materials Project"}, {"formula": "NbAs", "space_group": "I4_1md", "share_of_atoms": 0.068, "formation_energy_eV_per_atom": -0.792, "structure_is_from": "the Materials Project"}], "energy_above_that_mixture_meV_per_atom": -7}, "notes_on_the_results": {"notes": ["Through its 5 As, Nb1 shares edges with 4 Nb and 6 Ni, and corners with 8 Nb (Nb–As–Nb 129 to 139°) and 8 Ni. Through its 5 As, Nb2 shares edges with 6 Nb and 6 Ni, and corners with 4 Nb (Nb–As–Nb 129 to 139°) and 8 Ni. Through its 5 As, Nb3 shares edges with 4 Nb and 6 Ni, and corners with 4 Nb (Nb–As–Nb 135 to 137°) and 8 Ni. Through its 4 As, Ni1 shares edges with 4 Nb and 2 Ni, and corners with 6 Nb and 8 Ni (Ni–As–Ni 106 to 127°). Through its 4 As, Ni2 shares edges with 4 Nb and 2 Ni, and corners with 8 Nb and 8 Ni (Ni–As–Ni 106 to 127°). Through their 4 As, Ni3 and Ni4 each share edges with 5 Nb and 2 Ni, and corners with 5 Nb and 8 Ni (Ni–As–Ni 102 to 127°).", "The relaxed crystal is itself among the listed phases, one built by analogy with a form of Hf₃Ni₄As₄.", "No lower state came from starting with parallel or opposed spins."]}, "run_times": {"relaxation_and_ground_state": ["The learned potential PET-OMat, first guess at the structure, which DFT may not use (11 atoms): 13 s on 4 vCPUs (AMD EPYC).", "r²SCAN single point, 5 runs (11 atoms): from 22 s (60 k-points, spin-polarised) to 28 s (224 k-points, light settings) on 4 vCPUs (AMD EPYC), summing to 2.1 min.", "r²SCAN single point, 8 runs: from 13 s (11 atoms, 210 k-points, spin-polarised, light settings) to 40 s (22 atoms, 100 k-points, spin-polarised, light settings) on 16 vCPUs (AMD EPYC), summing to 3.4 min.", "r²SCAN relaxation (11 atoms, 224 k-points, 6 steps): 19 s on 16 vCPUs (AMD EPYC).", "r²SCAN single point with band energies (11 atoms, 280 k-points, bands at 378 k-points): 30 s on 16 vCPUs (AMD EPYC).", "Together these used 77 vCPU-minutes."]}}